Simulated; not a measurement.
{"formula": "Sr2In2Bi3", "space_group": "C2/m", "property": "Bader charges", "method": {"name": "r²SCAN+rVV10, with Bader's analysis of the density", "program": "our DFT code", "known_error": "In our tests on over 100 crystals, our DFT code's and VASP's mean charges of an element differed by 0.01 e in the median, and by about 0.3 e at most, in perchlorates, where our DFT code's match a calculation with all the electrons."}, "notes": ["Sites are numbered by element in the order of the structure's list, and are given only where an element's atoms differ by 0.05 e or more.", "A Bader charge is not an oxidation state: in a salt it's usually smaller, and in an alloy it also counts how the atoms share the space.", "Our own script averages the atoms' charges, and gives any maximum of the density on a bond between two like atoms of a non-metal or metalloid to those atoms.", "Electrons between the atoms, as in an electride, count as an atom's unless the density has a maximum there.", "The values leave out spin–orbit coupling."], "structure": {"cell": {"a": 17.102, "b": 4.787, "c": 14.507, "beta": 125.66}, "sites": [["Sr", "4i", 0.0919, 0, 0.3305], ["Sr", "4i", 0.1409, 0, 0.0486], ["In", "4i", 0.2463, 0, 0.6896], ["In", "4i", 0.4283, 0, 0.329], ["Bi", "4i", 0.1661, 0, 0.8276], ["Bi", "4i", 0.3468, 0, 0.4651], ["Bi", "4i", 0.4547, 0, 0.8621]], "relaxed_in": "r²SCAN+rVV10", "starting_structure": "a calculated one from the Alexandria database"}, "values": {"mean_charges_e": {"Sr": 1.4, "In": 0.16, "Bi": -1.04}, "charges_of_unlike_sites_e": {"Bi1": -1.03, "Bi2": -0.84, "Bi3": -1.26}, "mean_basin_volumes_Å3": {"Sr": 22.0, "In": 29.5, "Bi": 46.1}}, "ground_state": {"method": "r²SCAN+rVV10", "program": "our DFT code", "energy_above_hull_meV_per_atom": 51, "magnetic_order": "none"}, "run_times": {"this_property": ["Our DFT code, r²SCAN+rVV10 single point with Bader charges (14 atoms, 225 k-points): 35 s on 16 vCPUs (AMD EPYC)."]}}